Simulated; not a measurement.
{"formula": "DyOs2", "space_group": "P6_3/mmc", "property": "optical response and colour of a metal", "method": {"name": "r²SCAN", "program": "our DFT code", "known_error": "In our tests on 21 metals, its reflectance near 633 nm missed the measured one by 4 percentage points in the median, but by 19 to 28 in copper, TiN and AuAl₂, and in an earlier test by 38 in VN."}, "notes": ["The spectrum is that of independent particles, without local fields or spin–orbit coupling. The free electrons' damping isn't calculated, but taken as 0.1 eV. The transitions between bands are smeared by 0.1 eV, and their lifetimes, which would smooth peaks and dips, are left out.", "A reflectance is a flat surface's at normal incidence, and the colour is that of its mirror reflection in daylight. They and ε are means over polarisations. The film is free-standing and has that mean ε, and the sunlight is AM1.5G. The sphere is far smaller than the wavelength, and a value for a range is a mean over photon energy. The dip is the lowest clear local minimum from 390 to 750 nm, and its place is only rough.", "The 4f electrons of Dy are held in the core, so every transition from or to them is missing.", "The lowest plasmon is taken as the first energy at which ε₁ rises through zero with an ε₂ under 2, or under 5 if that zero is sharp. The strongest peak of energy loss can lie far higher. Over 8 eV ε₁ often grazes zero, so the plasmon can be many eV wide, and another zero could have counted. Its energy hasn't been tested against measurement.", "The remaining notes are on the crystal's structure and ground state.", "Dy is calculated as trivalent, with its 4f electrons held in the core, so their moment and levels are left out. Its PAW file is pslibrary's, regenerated with an added f projector that was set by agreement with VASP.", "The ground state's values with spin–orbit coupling are our DFT code's without it, plus the changes that VASP finds in r²SCAN, since our DFT code can't add it with our PAW files that hold 4f electrons in the core."], "values": {"unscreened_plasma_energy_of_free_electrons_eV": 4.05, "least_unscreened_plasma_energy_over_polarisations_eV": 3.83, "polarisation_of_plasmon_and_onset": "along c", "lowest_plasmon_eV": 8.76, "interband_onset_eV": null, "reflectance_percent": {"450 nm": 58, "550 nm": 62, "633 nm": 64, "650 nm": 63}, "permittivity_at_633_nm": {"ε1": -2.2, "ε2": 37}, "dip_in_reflectance": {"wavelength_nm": 480, "reflectance_percent": 56}, "interband_ε2": {"0.5 eV": 75, "0.75 eV": 61, "1 eV": 48, "1.25 eV": 35, "1.5 eV": 37, "2 eV": 36, "3 eV": 20, "5 eV": 11}, "plasmonic_quality_−ε1/ε2_at_633_nm": 0.06, "colour_CIELAB": {"L*": 83, "a*": 2, "b*": 4, "C*": 4}, "sunlight_absorbed_by_an_opaque_piece_percent": 37, "daylight_through_a_10_nm_film_percent": 16, "width_of_hyperbolic_range_eV": 0.0, "absorption_of_a_small_sphere_in_water_um2_per_um3": {"400 to 700 nm": 11, "700 to 1350 nm": 3.6}, "mean_interband_ε2_from_800_to_2500_nm": 49}, "structure": {"cell": {"a": 5.261, "c": 8.897}, "sites": [["Dy", "4f", "1/3", "2/3", 0.0656], ["Os", "2a", 0, 0, 0], ["Os", "6h", 0.8289, 0.6578, 0.25]], "relaxed_in": "r²SCAN", "starting_structure": "a calculated one from the Materials Project"}, "ground_state": {"method": "r²SCAN", "program": "our DFT code", "energy_above_hull_meV_per_atom": 0, "magnetic_order_without_4f_moments": "none"}, "notes_on_the_results": {"notes": ["The free electrons' plasma energy is 4.05 eV (3.8 across c and 4.5 along c). The plasmon is given for light polarised along c, where the crystal conducts best. That polarisation's ε₁ first rises through zero at 0.89 eV, but with an ε₂ of 47 that is too damped to count as a plasmon. The lowest zero that is sharp, or has little loss, is the plasmon at 8.76 eV.", "For light polarised along c, the ε₂ of the transitions between bands is already over 1 at 0.3 eV, the lowest energy that is looked at, so no onset is given. A clear window, in which it stays under 1 just above the plasmon, is looked for only where the plasmon lies under 5 eV.", "At 633 nm, by axis, ε is −4.4 + 38i across c and 2.2 + 34i along c. Depending on the polarisation, it reflects 65% across c and 61% along c, a contrast of 4 points.", "The absorption of a small sphere of it in water has no strong, clear peak between 0.5 and 5 eV, but rises to 49 μm² per μm³ by 5 eV. The sphere's plasmon needs ε₁ near −3.5 and a small ε₂.", "From 3.63 eV to 4.41 eV, ε₁ is negative for one polarisation and positive for another, and that is the widest of several such stretches. But to count as hyperbolic it has to be larger in size than ε₂ in both, and no such range is 0.05 eV wide. Within that stretch it comes nearest at 3.80 eV, where ε is −5.0 + 14i across c and 2.3 + 11i along c."]}, "run_times": {"this_property": ["Our DFT code, r²SCAN single point with independent-particle optics (12 atoms, 320 k-points, 123 empty bands): 23 min on 4 vCPUs (AMD EPYC)."]}}